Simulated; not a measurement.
{"formula": "AgZn2InTe4", "space_group": "I-42m", "property": "Seebeck coefficient against doping and temperature", "of": {"carriers": "electrons"}, "method": {"name": "Boltzmann equation at a constant relaxation time, on HSE06's bands with spin–orbit coupling, as our own script fitted them to its levels and r²SCAN's", "program": "The DFT code and BoltzTraP2 26.3.1", "known_error": "In our tests on 16 doped crystals with gaps under 1 eV in r²SCAN, it missed 66 measured coefficients by 20 μV/K in the median, and nine in ten by under 70."}, "notes": ["BoltzTraP2 interpolated the bands from 116 k-points that symmetry leaves distinct, and misses further points near the edges by about 1 meV.", "Each mass is that of one parabolic band with as many electrons and the same conductivity or Seebeck coefficient.", "The values without an axis are for grains of all orientations side by side.", "While one sign of carrier conducts, the coefficient depends on how the relaxation time changes with energy, and not on its length. The second set of values has scattering in proportion to the density of states, which in doped crystals missed measurements by more, nearly always falling short, and sometimes had the wrong sign.", "Doping only moves the Fermi level in the static crystal's bands, which is crude at 10²¹ per cm³. Phonon drag and polarons are left out, and whether the crystal can be so doped or so heated isn't calculated.", "The remaining notes are on the crystal's structure and ground state.", "r²SCAN+rVV10 puts Cu's and Ag's filled d levels too high, so such a compound's gap is typically 0.6 to 1.1 eV too narrow, and can close.", "With spin–orbit coupling a gap in r²SCAN+rVV10 is usually too narrow, so it needn't be nearer the real one than the gap without."], "caution": "Some of these results are doubtful; see the notes after them.", "values": {"net_doping_per_cm3": [1e+18, 1e+19, 1e+20, 1e+21], "seebeck_coefficient_microvolt_per_K": {"300 K": [-212, -72, -26, null], "600 K": [-303, -132, -59, null], "900 K": [-366, -186, -98, null]}, "seebeck_coefficient_with_scattering_by_density_of_states_microvolt_per_K": {"300 K": [-161, -36, 24, null], "600 K": [-242, -77, 25, null], "900 K": [-295, -115, 13, null]}, "seebeck_coefficient_by_axis_microvolt_per_K": {"a": {"300 K": [-212, -72, -27, null], "600 K": [-303, -132, -63, null], "900 K": [-367, -188, -104, null]}, "c": {"300 K": [-212, -72, -24, null], "600 K": [-303, -132, -51, null], "900 K": [-364, -183, -84, null]}}, "conductivity_over_relaxation_time_1e18_per_ohm_m_s": {"300 K": [0.24, 2.1, 12, null], "600 K": [0.22, 2.0, 12, null], "900 K": [0.19, 1.7, 10, null]}, "conductivity_over_relaxation_time_by_axis_1e18_per_ohm_m_s": {"a": {"300 K": [0.25, 2.2, 13, null], "600 K": [0.22, 2.0, 12, null], "900 K": [0.2, 1.8, 11, null]}, "c": {"300 K": [0.23, 2.0, 11, null], "600 K": [0.2, 1.8, 11, null], "900 K": [0.18, 1.6, 9.3, null]}}, "undoped_seebeck_coefficient_microvolt_per_K": {"900 K": -438}, "undoped_seebeck_coefficient_with_scattering_by_density_of_states_microvolt_per_K": {"900 K": -718}, "undoped_seebeck_coefficient_by_axis_microvolt_per_K": {"a": {"900 K": -444}, "c": {"900 K": -423}}, "undoped_conductivity_over_relaxation_time_1e18_per_ohm_m_s": {"900 K": 0.0012}, "undoped_conductivity_over_relaxation_time_by_axis_1e18_per_ohm_m_s": {"a": {"900 K": 0.0013}, "c": {"900 K": 0.0012}}, "undoped_carriers_of_each_sign_per_cm3": {"900 K": 5100000000000000.0}, "fermi_level_above_the_conduction_band_bottom_eV": {"300 K": [0.01, 0.14, 0.48, null], "600 K": [-0.05, 0.12, 0.46, null], "900 K": [-0.13, 0.08, 0.41, null]}, "conductivity_mass_in_electron_masses": {"300 K": [0.12, 0.13, 0.23, null], "600 K": [0.13, 0.14, 0.24, null], "900 K": [0.15, 0.16, 0.27, null]}, "seebeck_mass_in_electron_masses": {"300 K": [0.11, 0.11, 0.18, null], "600 K": [0.11, 0.12, 0.22, null], "900 K": [0.12, 0.13, 0.25, null]}, "highest_power_factor_over_relaxation_time_1e10_W_per_m_K2_s": {"300 K": 1.3, "600 K": 5.3, "900 K": 15}, "doping_at_that_power_factor_per_cm3": {"300 K": 3e+18, "600 K": 1e+20, "900 K": 2e+20}, "seebeck_coefficient_at_that_power_factor_microvolt_per_K": {"300 K": -136, "600 K": -62, "900 K": -99}, "with_a_coefficient_of_at_least_100_microvolt_per_K": {"highest_power_factor_over_relaxation_time_1e10_W_per_m_K2_s": {"600 K": 3.4, "900 K": 8.8}, "doping_at_that_power_factor_per_cm3": {"600 K": 9e+18, "900 K": 8e+19}, "seebeck_coefficient_at_that_power_factor_microvolt_per_K": {"600 K": -137, "900 K": -100}}, "gap_of_these_bands_eV": 1.28}, "structure": {"cell": {"a": 6.259, "c": 12.526}, "sites": [["Ag", "2a", 0, 0, 0], ["Zn", "4d", 0, 0.5, 0.25], ["In", "2b", 0, 0, 0.5], ["Te", "8i", 0.2472, 0.2472, 0.1335]], "relaxed_in": "r²SCAN+rVV10", "starting_structure": "a calculated one from the Materials Project"}, "ground_state": {"method": "r²SCAN+rVV10", "program": "dft", "energy_above_hull_meV_per_atom": 10, "magnetic_order": "none"}, "notes_on_the_results": {"notes": ["The bands are r²SCAN's, corrected by a fit to HSE06's own levels at 35 k-points. Near the edges the fit misses a point that is left out of it by about 2 meV, on average.", "The bands have a gap of 1.28 eV, against a gap of 0.87 eV in r²SCAN with spin–orbit coupling.", "Within 0.3 eV of their bottom, the conduction bands have minima at Γ (one valley).", "The undoped values hang on the gap, and the coefficient above all on the assumption that electrons and holes have the same relaxation time. At 900 K they hold only for a perfect crystal, since a real one's defects can outnumber so few carriers. At 300 and 600 K the gap is too wide for the sums to give them.", "A null Seebeck coefficient at one doping is where the Fermi level would lie over 0.5 eV beyond the gap, which wasn't calculated.", "The highest power factor is sought among the dopings of 10¹⁷ to 10²¹ per cm³ that give the coefficient the carriers' own sign, and leave the Fermi level within 0.5 eV of the gap. At 600 and 900 K it is still rising at one of those limits. At 600 and 900 K its coefficient is under 100 μV/K in size, so the carriers' own conduction of heat would leave a poor thermoelectric."]}, "run_times": {"this_property": ["r²SCAN single point, 2 runs (8 atoms): 7 s (36 k-points) and 28 s (147 k-points) on 4 vCPUs.", "r²SCAN single point with band energies, 2 runs (8 atoms, 36 k-points): 11 s (bands at 10 k-points) and 14 s (bands at 39 k-points) on 4 vCPUs (Intel Xeon 6975P-C).", "r²SCAN+SOC single point with band energies, 4 runs (8 atoms, 36 k-points): from 16 s (bands at 20 k-points) to 34 s (bands at 64 k-points) on 16 vCPUs (AMD EPYC), summing to 95 s.", "r²SCAN+SOC single point with band energies (8 atoms, 36 k-points, bands at 5 k-points): 25 s on 4 vCPUs (AMD EPYC).", "Gaussian-process model of a hybrid's correction to the bands, 3 runs: 1 to 2 s each on 4 vCPUs (AMD EPYC), summing to 5 s.", "HSE06+SOC single point with band energies, 2 runs (8 atoms, 16 k-points, light settings): 3.4 min (bands at 12 k-points) and 4.4 min (bands at 18 k-points) on 16 vCPUs (AMD EPYC).", "BoltzTraP2, band interpolation and Boltzmann transport (8 atoms, 10 bands, 116 irreducible k-points): 9 s on 4 vCPUs (AMD EPYC).", "BoltzTraP2, band interpolation and search for valleys (8 atoms, 10 bands, 116 irreducible k-points): 9 s on 4 vCPUs (AMD EPYC).", "Together these used 2.6 vCPU-hours."]}}